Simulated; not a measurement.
{"series": "Loss of OMe from Ga(OMe)Z2 as a radical, in the gas", "what_changes": "the ligand Z, which stays", "about": "These values are gathered from the members' own records, and the series may have further members that aren't given here. A pair of members is compared in the methods that have both. The methods disagree on it if two put it in opposite orders, each by more than any stated margin, and it's otherwise too close to tell if one is within that margin. Signs are counted likewise. A percentage is null where the mean size is within the margin. Agreement between methods doesn't show that they're right.", "quantities": [{"quantity": "the reaction's enthalpy at 298 K, in kJ/mol", "methods_and_checks": ["Single points, in Gaussian bases, on PBE0-D3(BJ) structures, with shared vibrational and spin–orbit terms. CCSD(T) is in a triple-zeta basis, with MP2's correction to quadruple zeta. A member may never have been made. The check that follows covers only the members that are marked as within it. On 36 measured main-group bond enthalpies (nearly all to H, halogens or alkyls, and none of them to Ga or In), ωB97M-V is off by a mean of 10 kJ/mol (3.1%), and passes the marks that were set beforehand."], "members": [{"member": "GaH2(OMe) (Z = H)", "ωB97M-V": 385.3, "PBE0-D3(BJ)": 371.3, "r²SCAN-D4": 370.7, "ωB97M(2)": 398.5, "CCSD(T)": 402.8}, {"member": "GaMe2(OMe) (Z = Me)", "ωB97M-V": 391.4, "PBE0-D3(BJ)": 376.0, "r²SCAN-D4": 374.5, "ωB97M(2)": 403.3, "CCSD(T)": 408.4}, {"member": "GaCl2(OMe) (Z = Cl)", "ωB97M-V": 347.4, "PBE0-D3(BJ)": 332.4, "r²SCAN-D4": 330.3, "ωB97M(2)": 362.3, "CCSD(T)": 368.9}, {"member": "Ga(OMe)3 (Z = OMe, methoxo)", "ωB97M-V": 354.0, "PBE0-D3(BJ)": 336.3, "r²SCAN-D4": 329.1, "ωB97M(2)": 366.7, "CCSD(T)": 376.6}], "agreement": {"margin": 4.0, "all methods": {"on_each_member's_sign": {"agree": 4, "disagree": 0}, "on_each_pair's_order": {"agree": 4, "disagree": 0, "too_close_to_tell": 2}}, "PBE0-D3(BJ) against ωB97M-V": {"on_each_member's_sign": {"agree": 4, "disagree": 0}, "on_each_pair's_order": {"agree": 5, "disagree": 0, "too_close_to_tell": 1}, "mean_difference": -15.5, "mean_absolute_difference_as_percent_of_the_mean_size": 4.2, "mean_absolute_difference_in_changes_between_members_as_percent_of_their_mean_size": 7.0}, "r²SCAN-D4 against ωB97M-V": {"on_each_member's_sign": {"agree": 4, "disagree": 0}, "on_each_pair's_order": {"agree": 4, "disagree": 0, "too_close_to_tell": 2}, "mean_difference": -18.4, "mean_absolute_difference_as_percent_of_the_mean_size": 5.0, "mean_absolute_difference_in_changes_between_members_as_percent_of_their_mean_size": 19.0}, "ωB97M(2) against ωB97M-V": {"on_each_member's_sign": {"agree": 4, "disagree": 0}, "on_each_pair's_order": {"agree": 6, "disagree": 0}, "mean_difference": 13.2, "mean_absolute_difference_as_percent_of_the_mean_size": 3.6, "mean_absolute_difference_in_changes_between_members_as_percent_of_their_mean_size": 5.8}, "CCSD(T) against ωB97M-V": {"on_each_member's_sign": {"agree": 4, "disagree": 0}, "on_each_pair's_order": {"agree": 6, "disagree": 0}, "mean_difference": 19.7, "mean_absolute_difference_as_percent_of_the_mean_size": 5.3, "mean_absolute_difference_in_changes_between_members_as_percent_of_their_mean_size": 12.7}}}, {"quantity": "the length of the bond that breaks, in Å", "methods_and_checks": ["Relaxed in PBE0-D3(BJ), in the DFT code. On 33 measured gas-phase bond lengths, PBE0-D3(BJ) is off by a mean of 0.009 Å (0.5%), and passes the marks that were set beforehand."], "members": [{"member": "GaH2(OMe) (Z = H)", "PBE0-D3(BJ)": 1.775}, {"member": "GaMe2(OMe) (Z = Me)", "PBE0-D3(BJ)": 1.79}, {"member": "GaCl2(OMe) (Z = Cl)", "PBE0-D3(BJ)": 1.749}, {"member": "Ga(OMe)3 (Z = OMe, methoxo)", "PBE0-D3(BJ)": 1.76}]}]}